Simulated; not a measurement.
{"formula": "La8Rh2C", "space_group": "C2/m", "property": "magnetic ground state among collinear orders", "method": {"name": "r²SCAN", "program": "dft", "known_error": "On metals with no moment on V to Ni or in an f shell in our tests, it told rightly whether a magnet has a net moment or is an antiferromagnet in 4 of 7, gave moments to 7 of 18 that have no magnetic order, and made weak magnets' moments several times too large. Its competing phases and elements may have used any of our builds. Put on one zero, their energies agreed within 0.13 meV per atom in nine of ten, but about one magnetic run in fifty ended in another state."}, "notes": ["The moments are spins alone, and a site's is that within a sphere whose radius is about 0.4 of its atom's shortest bond.", "A label such as La2 counts that element's sites, in the structure's order.", "The polarisation is averaged over about 0.1 eV."], "caution": "Some of these results are doubtful; see the notes after them.", "structure": {"cell": {"a": 19.521, "b": 3.873, "c": 9.029, "beta": 92.18}, "sites": [["La", "4i", 0.1004, 0, 0.5337], ["La", "4i", 0.1342, 0, 0.9664], ["La", "4i", 0.2736, 0, 0.6712], ["La", "4i", 0.4852, 0, 0.8035], ["Rh", "4i", 0.3403, 0, 0.2786], ["C", "2a", 0, 0, 0]], "relaxed_in": "r²SCAN", "starting_structure": "a calculated one from the Alexandria database"}, "values": {"magnetic_order": "ferrimagnetic", "kind_of_order_is_decided_in_this_method": true, "net_moment_μB_per_formula_unit": 0.59, "magnetisation_T": 0.02, "site_moments_μB": {"La2": 0.08, "La3": -0.12, "La4": 0.09, "C": -0.05}, "spin_polarisation_at_fermi_level_percent": 32, "list_of_orders": [{"order": "weak moments", "energy_meV_per_magnetic_atom": 0}, {"order": "no moments", "energy_meV_per_magnetic_atom": 15.0}]}, "ground_state": {"method": "r²SCAN", "program": "dft", "energy_above_hull_meV_per_atom": 57}, "notes_on_the_results": {"notes": ["By their coarse meshes of k-points, the list's energies can be several meV off.", "Spins are parallel out to 3.75 Å, and opposed in all of the La2–La3 pairs at 3.88 Å and in all at 4.15 Å. DFT often gives a metal weak moments that the real one lacks, so this one's may not be real.", "This is the lowest state found from ten collinear starts. The list's distances and energies, per magnetic atom, are from rougher runs with fewer k-points, on the structure relaxed from parallel spins. With the two compared states relaxed and with the full k-points, the best other state whose large spins aren't parallel, which has no moments, lies 13.2 meV per magnetic atom higher. The atoms that count as magnetic here are 3/4 of the La."]}}